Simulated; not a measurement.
{"formula": "Y3Sc2Al3O12", "space_group": "Ia-3d", "property": "orbital make-up of the electronic states", "method": {"name": "r²SCAN, with Löwdin's projections of the states", "program": "our DFT code", "known_error": "In our tests on 61 crystals, our DFT code and VASP agreed within 0.05 eV on a centre and 1 point on a share nine times in ten, but another choice of orbitals often changes a share by 10 to 60% of itself, and typically moves a centre by 0.1 eV, or by 0.3 for an early metal's d and 0.7 for a metal's p."}, "notes": ["Our DFT code projects the states on free atoms' orbitals, made orthogonal by Löwdin's method, and our own script averages over energy, so counts and shares are approximate.", "A shell's centre is the mean energy of the middle 80% of its filled states, over all its element's atoms, and its marks are the means around their 10% and 90% points. Its count includes its share of the bonds, so a formally empty shell has one too.", "What a shell has below the lowest energy that is counted, as in the 2s bands of N, O and F, is left out, so its count can be short.", "Energies are from the valence-band top, and states are counted down to −12 eV. A shell may have gaps between its marks, so its centre is a mean and needn't be a level. Weight in a distant band can pull a mark far out, and the centre too.", "The shares of the highest filled and the lowest empty state are means over any states that are degenerate with them. Those within 0.3 eV can differ, since a flatter band nearby can outweigh that state.", "The rest of the states lies in shells that aren't named, such as most elements' outer s, or in no orbital, as between the atoms. Most metals' empty p shells aren't projected on, so their neighbours' counts and shares take in part of that weight.", "The d shells of Y and Sc are wide enough to take in part of the neighbours' states, so their weight in the filled states can be too high.", "The remaining notes are on the crystal's structure and ground state.", "The gap in r²SCAN is typically 20 to 30% too narrow, by our tests."], "values": {"filled_shells": {"Y 4d": {"electrons_per_atom": 1.1, "centre_eV": -2.36, "lower_mark_eV": -4.0, "upper_mark_eV": -0.8}, "Sc 3d": {"electrons_per_atom": 1.2, "centre_eV": -2.33, "lower_mark_eV": -3.9, "upper_mark_eV": -0.8}, "Al 3p": {"electrons_per_atom": 0.7, "centre_eV": -2.9, "lower_mark_eV": -3.7, "upper_mark_eV": -1.4}, "O 2p": {"electrons_per_atom": 5.1, "centre_eV": -1.8, "lower_mark_eV": -3.7, "upper_mark_eV": -0.4}}, "shares_within_0.3_eV_of_the_valence_band_top_percent": {"O 2p": 96, "Y 4d": 1, "Sc 3d": 1, "the rest": 2}, "shares_within_0.3_eV_of_the_conduction_band_bottom_percent": {"Y 4d": 71, "O 2p": 10, "Sc 3d": 5, "Al 3p": 1, "the rest": 13}, "shares_of_the_highest_filled_state_percent": {"O 2p": 97, "Y 4d": 2, "the rest": 2}, "shares_of_the_lowest_empty_state_percent": {"Y 4d": 62, "O 2p": 8, "Sc 3d": 6, "the rest": 24}}, "structure": {"cell": {"a": 12.333}, "sites": [["Y", "24c", 0.125, 0, 0.25], ["Sc", "16a", 0, 0, 0], ["Al", "24d", 0.375, 0, 0.25], ["O", "96h", 0.0315, 0.0568, 0.6568]], "relaxed_in": "r²SCAN", "starting_structure": "a calculated one from the Materials Project"}, "ground_state": {"method": "r²SCAN", "program": "our DFT code", "energy_above_hull_meV_per_atom": 0, "magnetic_order": "none"}, "run_times": {"this_property": ["Our DFT code, r²SCAN single point with density of states (80 atoms, 3×3×3 k-mesh, 7×7×7 k-mesh for the density of states): 2.0 min on 16 vCPUs (AMD EPYC)."]}}